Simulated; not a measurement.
{"formula": "PbBiO(PO4)", "space_group": "P-1", "property": "point defect", "of": {"defect": "Bi vacancy"}, "method": {"name": "r²SCAN supercell at one k-point, searched from several starting structures in PBEsol, corrected for its size, and set against HSE06's band edges", "program": "VASP 6.6.1, with our DFT code for the band edges and the permittivity, and pydefect 0.10.1 for the correction"}, "notes": ["Charges from +3 to −3 were calculated, in a supercell of 64 atoms whose images lie 10.0 Å apart. There, at one mean-value k-point, away from Γ, VASP relaxed 57 defect structures with PBEsol, and then, with r²SCAN, the best at each charge that the defect held. A relaxation stops, often at its first step in the second functional, once it is predicted to gain under 4 meV more in the first or 8 meV in the second, and that gain is counted. One that runs out of steps may have up to 50 meV left. The size correction (after Kumagai and Oba) uses a static permittivity of 16 to 26 by axis.", "The band edges are HSE06's, by our DFT code, 4.7 eV apart. Aligned by the mean electrostatic potential, HSE06's valence-band top lies 0.54 eV below r²SCAN's, and its conduction-band bottom 0.23 eV above r²SCAN's, whose gap is 3.89 eV with the supercell's settings. These values leave out spin–orbit coupling, which narrows the ground state's gap by 0.31 eV. Unless it is said below, a deep level stays put while those edges move, so its depth changes by that edge's shift.", "Each charge's spin was chosen at a k-point that splits degenerate levels, and in PBEsol unless another came close there, so a higher one may be the true one. Only the nearest neighbours are listed, so longer bonds may be left out.", "The remaining notes are on the crystal's structure and ground state.", "With spin–orbit coupling a gap in r²SCAN is usually too narrow, so it needn't be nearer the real one than the gap without."], "caution": "Some of these results are doubtful; see the notes after them.", "structure": {"cell": {"a": 5.894, "b": 6.939, "c": 6.992, "alpha": 106.97, "beta": 108.67, "gamma": 102.01}, "sites": [["Pb", "2i", 0.1634, 0.1181, 0.3257], ["Bi", "2i", 0.3863, 0.7293, 0.9464], ["P", "2i", 0.186, 0.6581, 0.3615], ["O", "2i", 0.0211, 0.2384, 0.6394], ["O", "2i", 0.0619, 0.42, 0.2024], ["O", "2i", 0.2604, 0.9941, 0.9619], ["O", "2i", 0.3414, 0.6695, 0.5912], ["O", "2i", 0.3737, 0.781, 0.2907]], "relaxed_in": "r²SCAN", "starting_structure": "a calculated one from the Materials Project"}, "values": {"stable_charges": null, "transition_levels": null, "formation_energy_with_fermi_level_at_valence_band_top_eV": null, "formation_energy_with_fermi_level_in_mid_gap_eV": null}, "ground_state": {"method": "r²SCAN", "program": "our DFT code", "energy_above_hull_meV_per_atom": 0, "magnetic_order": "none"}, "notes_on_the_results": {"notes": ["The defect's levels aren't settled, since at a charge of +3, +2 and +1 the whole cell rearranged. Started from the same rearrangement, the perfect supercell gains nothing that matters in PBEsol, so the rearrangement is the defect's own, and reaches too far for this cell.", "The study goes on without counting those runs of the defect, so none of the numbers below is settled. As the Fermi level rises through the gap, the defect's charge goes from +1 to −2, then −3. (+1/−2) isn't settled: at a charge of 0, a further hole may well be held like the one before it, but this method can't show by how much. The charge of +1 may not be stable at all, since the state at a charge of −1 may lie lower. (−2/−3) lies 1.51 eV above the valence-band top and 3.15 eV below the conduction-band bottom: its hole traps itself on and around one Pb (one with 4 O neighbours). That comes from the closed shell's own orbital, counted from the band edge, which avoids the self-interaction that spreads such a carrier. This level moves with that edge, so HSE06's shift is no part of its depth. In our tests a carrier that spreads this far over its neighbours came out 0.2 to 0.3 eV too deep in a cell of the usual size.", "At a charge of −3, its 5 nearest O (at first 2.11 to 2.37 Å away) move by 0.1 to 0.4 Å outwards. At a charge of +1, with two unpaired electrons and 95% of the atoms' spin on two O, one O atom nearby moves 1.0 Å towards the site, and then has 1 O at 1.22 Å, while 2 other O atoms move 0.5 to 1.0 Å. At a charge of −2 the defect has the trapped hole. 34% of its orbital is on one Pb, with 49% in all on five O nearby. The Pb's 4 bonds to O, of 2.36 to 2.59 Å, shorten by between 0.10 and 0.17 Å.", "Formation energy, not settled: 1.85 eV with the Fermi level in mid-gap (3.42 eV at the valence-band top and −5.14 eV at the conduction-band bottom), under the conditions of growth that favour the defect most, with a chemical potential, counted from the element at 0 K, of −1.67 eV for Bi, in equilibrium with O₂ gas at 1000 K and 1 bar, solid PbBi₆O₄(PO₄)₄ from the Materials Project and solid Pb₃(PO₄)₂ from the Materials Project. Under the conditions that favour it least, it costs 1.67 eV more. Where the energy is below zero, the defect would form until it had moved the Fermi level.", "At a charge of −2 the defect can capture an electron from the conduction-band bottom, which frees 3.15 eV. Its luminescence isn't settled, since its levels aren't, so these numbers are only for information. The atoms then move, by 5.1 amu^½ Å in mass-weighted distance, and give 1.29 eV to phonons, so the emission peaks at 1.86 eV. Of that relaxation, 0.49 eV is the correction for the cell's size, mostly for the ions' polarisation beyond it. The motion and its forces are only those within the cell. By the forces that set off that motion, the phonons' mean energy is 59 meV, and so the Huang–Rhys factor is 22. That makes the band 0.65 eV wide at half its height in the cold, and 0.72 eV at 300 K. The two states' parabolas cross 0.67 eV up, which is the classical barrier to capture without light. Any error in HSE06's gap passes into these energies.", "At a charge of +3, +2, +1 and −1 at least one starting structure didn't settle, or rearranged the whole cell, and is left out. At a charge of −1 or above, the vacancy's holes can bond the anions around it in many ways. So further starting structures brought those anions together, or moved one towards the empty site. The most promising new structures, if any, were also relaxed in r²SCAN, and count where it finds them clearly lower. A still lower one isn't ruled out.", "These further numbers aren't settled. States at a charge of +3, +2 and +1 aren't counted, since the whole cell rearranged. States at a charge of 0 and −1 aren't counted, since this method can't put a further, loosely held hole on the same footing as the trapped first one. If they are counted, then by r²SCAN's own states, at +3, +2, +1, 0, −1, −2 and −3, without the trapped one, (+3/+2) lies 0.72 eV above the valence-band top, (+2/+1) lies 0.88 eV above the valence-band top, the metastable (0/−1) lies 1.22 eV above the valence-band top, (+1/−1) lies 1.29 eV above the valence-band top, (−1/−3) lies 1.61 eV above the valence-band top and the metastable (−1/−2) lies 1.89 eV above the valence-band top.", "The remaining notes are on the crystal's structure and ground state.", "Without spin–orbit coupling, a wide gap in r²SCAN of an oxide of Bi is typically within about 10% of the measured edge of absorption."], "on_the_method": {"known_error": "This sort of defect wasn't checked systematically, but donors' levels deeper than 0.1 eV were 0.4 eV from measured ones on average, and anion vacancies' 0.6 eV; formation energies were 0.5 eV off for Schottky and Frenkel pairs, nearly all in halides, and a like calculation of neutral oxygen vacancies was 0.8 eV off."}}, "run_times": {"this_property": ["Our DFT code, r²SCAN single point (16 atoms, 48 k-points): 12 s on 4 vCPUs (AMD EPYC).", "Our DFT code, r²SCAN single point (16 atoms, 180 k-points): 13 s on 16 vCPUs (AMD EPYC).", "Our DFT code, HSE06 single point with band energies (16 atoms, 36 k-points, bands at 8 k-points): 2.6 min on 16 vCPUs (AMD EPYC).", "Our DFT code, r²SCAN single point with band energies (16 atoms, 100 k-points, bands at 4 k-points): 8 s on 16 vCPUs (AMD EPYC).", "Our DFT code, r²SCAN DFPT Γ-point phonons, permittivity and Born charges with their ground state (16 atoms, 48 k-points, further k-points of its own for the field's response): 1.7 min on 16 vCPUs (AMD EPYC).", "pydefect, finite-size charge corrections, 74 runs: 2 to 6 s each on 4 vCPUs, summing to 3.4 min.", "Its runs, timed or not, include those on the perfect crystal, and any on an element, but not those behind its hull of competing phases."]}}